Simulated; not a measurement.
{"formula": "BaSr2ZrO5", "space_group": "Immm", "property": "Bader charges", "method": {"name": "r²SCAN, with Bader's analysis of the density", "program": "our DFT code", "known_error": "In our tests on over 100 crystals, our DFT code's and VASP's mean charges of an element differed by 0.01 e in the median, and by about 0.3 e at most, in perchlorates, where our DFT code's match a calculation with all the electrons."}, "notes": ["A Bader charge is not an oxidation state: in a salt it's usually smaller, and in an alloy it also counts how the atoms share the space.", "Our own script averages the atoms' charges, and gives any maximum of the density on a bond between two like atoms of a non-metal or metalloid to those atoms.", "The remaining notes are on the crystal's structure and ground state.", "The gap in r²SCAN is typically 20 to 30% too narrow, by our tests."], "values": {"mean_charges_e": {"Ba": 1.56, "Sr": 1.56, "Zr": 2.6, "O": -1.46}, "mean_basin_volumes_Å3": {"Ba": 25.7, "Sr": 17.3, "Zr": 9.7, "O": 15.8}}, "structure": {"cell": {"a": 4.08, "b": 6.102, "c": 11.984}, "sites": [["Ba", "2a", 0, 0, 0], ["Sr", "4j", 0.5, 0, 0.2838], ["Zr", "2c", 0.5, 0.5, 0], ["O", "2d", 0.5, 0, 0.5], ["O", "8l", 0, 0.2381, 0.3708]], "relaxed_in": "r²SCAN", "starting_structure": "a calculated one from the Alexandria database"}, "ground_state": {"method": "r²SCAN", "program": "our DFT code", "energy_above_hull_meV_per_atom": 58, "magnetic_order": "none"}, "run_times": {"this_property": ["Our DFT code, r²SCAN single point with Bader charges (9 atoms, 240 k-points): 9 s on 4 vCPUs (AMD EPYC)."]}}